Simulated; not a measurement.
{"formula": "Pd2ZrSn", "space_group": "Fm-3m", "property": "plasma frequency and Fermi velocity", "method": {"name": "r²SCAN", "program": "The DFT code and BoltzTraP2 26.3.1", "known_error": "In our tests on 28 metals, its plasma frequencies missed the measured ones by 13% in the median and were mostly too high, most of all in the magnets Fe and FeSn, at 1.7 and 2.6 times the measured."}, "notes": ["BoltzTraP2 interpolated the bands from 104 irreducible k-points. The sums over the Fermi surface are at 300 K, without spin–orbit coupling. The plasma frequency is Drude's, unscreened. All electrons are taken to have one mean free path λ, which isn't calculated. Correlations that make electrons heavier are left out."], "values": {"plasma_frequency_eV": 4.26, "rms_fermi_velocity_1e5_m_per_s": 5.69, "resistivity_times_mean_free_path_1e-16_ohm_m2": 15.7}, "structure": {"cell": {"a": 6.593}, "sites": [["Pd", "8c", 0.25, 0.25, 0.25], ["Zr", "4a", 0, 0, 0], ["Sn", "4b", 0.5, 0.5, 0.5]], "relaxed_in": "r²SCAN", "starting_structure": "a calculated one from the Materials Cloud three-dimensional crystals database, as copied in the data set Massive Atomic Diversity"}, "ground_state": {"method": "r²SCAN", "program": "dft", "energy_above_hull_meV_per_atom": 47, "magnetic_order": "none"}, "run_times": {"this_property": ["r²SCAN single point with band energies, 3 runs (4 atoms, 9×9×9 k-mesh): from 4 s (bands at 45 k-points) to 10 s (bands at 320 k-points) on 4 vCPUs (AMD EPYC), summing to 23 s.", "BoltzTraP2, band interpolation and Boltzmann transport, 2 runs (4 atoms, 3 bands): 5 s (45 irreducible k-points) and 6 s (104 irreducible k-points) on 4 vCPUs (AMD EPYC).", "Together these used 2.3 vCPU-minutes."]}}